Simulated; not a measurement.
{"formula": "BaMg4Ga2", "space_group": "Cmmm", "property": "orbital make-up of the electronic states", "method": {"name": "r²SCAN, with Löwdin's projections of the states", "program": "our DFT code", "known_error": "In our tests on 61 crystals, our DFT code and VASP agreed within 0.05 eV on a centre and 1 point on a share nine times in ten, but another choice of orbitals often changes a share by 10 to 60% of itself, and typically moves a centre by 0.1 eV, or by 0.3 for an early metal's d and 0.7 for a metal's p."}, "notes": ["Our DFT code projects the states on free atoms' orbitals, made orthogonal by Löwdin's method, and our own script averages over energy, so counts and shares are approximate.", "A shell's centre is the mean energy of the middle 80% of its filled states, over all its element's atoms, and its marks are the means around their 10% and 90% points. Its count includes its share of the bonds, so a formally empty shell has one too.", "Energies are from the Fermi level, and states are counted down to −17 eV. A shell may have gaps between its marks, so its centre is a mean and needn't be a level. Weight in a distant band can pull a mark far out, and the centre too.", "Densities of states are of both spins, and are converged to about 5%, except beside narrow peaks and in dips. Those at the Fermi level are averaged over about 0.1 eV, so beside a steep edge they take in its tail.", "The rest of the states lies in shells that aren't named, such as most elements' outer s, or in no orbital, as between the atoms. Most metals' empty p shells aren't projected on, so their neighbours' counts and shares take in part of that weight.", "The empty d shell of Ba is projected on for the shares, and not for the counts.", "The d shell of Ba is wide enough to take in part of the neighbours' states, so its weight at the Fermi level can be too high.", "These states are calculated without spin–orbit coupling, which would split Ba 5p."], "structure": {"cell": {"a": 4.699, "b": 15.766, "c": 4.713}, "sites": [["Ba", "2a", 0, 0, 0], ["Mg", "4i", 0, 0.3183, 0], ["Mg", "4j", 0, 0.1821, 0.5], ["Ga", "4j", 0, 0.416, 0.5]], "relaxed_in": "r²SCAN", "starting_structure": "a calculated one from the Alexandria database"}, "values": {"filled_shells": {"Ba 5p": {"electrons_per_atom": 6.0, "centre_eV": -13.51, "lower_mark_eV": -13.6, "upper_mark_eV": -13.1}, "Ga 4s": {"electrons_per_atom": 1.5, "centre_eV": -6.03, "lower_mark_eV": -7.5, "upper_mark_eV": -2.4}, "Ga 4p": {"electrons_per_atom": 3.3, "centre_eV": -1.77, "lower_mark_eV": -5.0, "upper_mark_eV": -0.4}}, "states_at_the_fermi_level_per_eV_per_atom": 0.46, "mean_states_per_eV_per_atom_in_ranges_from_the_fermi_level": {"−1.5 to 0 eV": 0.52, "−0.3 to 0 eV": 0.44, "0 to 0.3 eV": 0.45, "0 to 1.5 eV": 0.34}, "shares_at_the_fermi_level_percent": {"Ga 4p": 44, "Ba 5d": 20, "Ga 4s": 4, "the rest": 32}, "states_at_the_fermi_level_per_eV_per_atom_of_its_element": {"Ba 5d": 0.64, "Ga 4s": 0.06, "Ga 4p": 0.72}}, "ground_state": {"method": "r²SCAN", "program": "our DFT code", "energy_above_hull_meV_per_atom": 21, "magnetic_order": "none"}, "notes_on_the_results": {"notes": ["Within 1.5 eV of the Fermi level the density of states, per eV and atom and averaged over about 0.1 eV, is highest (0.75) at −0.75 eV. It stays above half of that from −2.43 to +0.33 eV, which reaches beyond those 1.5 eV. Within 1.5 eV of the Fermi level it is lowest (0.25) at +1.10 eV."]}, "run_times": {"this_property": ["Our DFT code, r²SCAN single point with density of states, 2 runs (7 atoms, 8×8×8 k-mesh, 3,150-point k-mesh for the density of states): 22 to 25 s each on 16 vCPUs (AMD EPYC).", "Of these, the runs added for the analysis of the shells (methods run: r²SCAN) used 6.7 vCPU-minutes.", "Of these, the runs added for the analysis of the Fermi level (methods run: r²SCAN) used 5.9 vCPU-minutes.", "A calculation may also rest on runs that weren't added for it."]}}